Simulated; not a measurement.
{"formula": "CaCrO4", "space_group": "I4_1/a", "property": "elastic stiffness", "method": {"name": "r²SCAN, from the stresses under strains of about 1% with the atoms relaxed, at 0 K", "program": "dft", "known_error": "In our tests of r²SCAN on semiconductors and insulators without moments, the bulk modulus was typically 6% from the measured one (167 crystals), and the shear modulus 4%, mostly too high (57)."}, "notes": ["The constants are the independent ones, in Voigt's notation, with x along a and y in the plane of a and b.", "The first three moduli are a polycrystal's, as Hill's means of Reuss's and Voigt's bounds, and they give the sound speeds and the Debye temperature. The hydrostatic bulk modulus is a single crystal's, in the limit of zero pressure. The minimum conductivity is Cahill's estimate of what vibrations alone would carry in the same solid fully disordered, at high temperature, and isn't the crystal's.", "An elastically stable crystal can still have unstable vibrations.", "The remaining notes are on the crystal's structure and ground state.", "The gap in r²SCAN is typically 20 to 30% too narrow, by our tests."], "values": {"bulk_modulus_GPa": 88.4, "shear_modulus_GPa": 40.2, "young_modulus_GPa": 105, "poisson_ratio": 0.3, "elastically_stable": true, "elastic_constants_GPa": {"C11": 148, "C12": 64.3, "C13": 61.3, "C33": 128, "C44": 41.3, "C66": 44.0, "C16": -13.9}, "density_g_per_cm3": 3.51, "hydrostatic_bulk_modulus_GPa": 88.1, "bulk_modulus_bounds_GPa": [88.1, 88.7], "shear_modulus_bounds_GPa": [39.2, 41.1], "universal_anisotropy_index": 0.25, "bulk_over_shear_modulus": 2.2, "young_moduli_along_x_y_z_GPa": [101, 101, 92.3], "linear_compressibilities_along_x_y_z_per_TPa": [3.38, 3.38, 4.58], "longitudinal_sound_speed_km_per_s": 6.36, "transverse_sound_speed_km_per_s": 3.38, "mean_sound_speed_km_per_s": 3.78, "debye_temperature_K": 488, "minimum_lattice_thermal_conductivity_W_per_m_K": 1.4}, "measured": ["Measured on CaCrO4 (I41/amd): bulk modulus 103.7 GPa.", "Measured on CaCrO4 (I41/amd): density 3.22 g/cm³ (293 K).", "Measured on CaCrO4 (I41/amd): density 3.12 g/cm³."], "structure": {"origin_choice": 2, "cell": {"a": 5.034, "c": 11.662}, "sites": [["Ca", "4a", 0, 0.25, 0.125], ["Cr", "4b", 0, 0.25, 0.625], ["O", "16f", 0.1232, 0.0064, 0.7025]], "relaxed_in": "r²SCAN", "starting_structure": "a calculated one from the Open Quantum Materials Database"}, "ground_state": {"method": "r²SCAN", "program": "dft", "energy_above_hull_meV_per_atom": 27, "magnetic_order": "none"}, "notes_on_the_results": {"notes": ["The remaining notes are on the crystal's structure and ground state.", "The crystal lies 27 meV per atom above another structure of this formula, a measured one (COD 1010939) in space group I4_1/amd."]}, "run_times": {"this_property": ["r²SCAN relaxation in a fixed cell for the elastic constants, 4 runs (12 atoms, 128 k-points, 5 steps): 8 to 18 s each on 16 vCPUs, summing to 54 s.", "r²SCAN relaxation in a fixed cell for the elastic constants (12 atoms, 128 k-points, 1 step): 9 s on 4 vCPUs (Intel Xeon).", "Together these used 15 vCPU-minutes."]}}